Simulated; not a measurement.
{"material": "amorphous SiO₂/largely crystalline HfO₂ with an oxide layer of 75% Po and 25% In", "family": "dipole layers between amorphous silica and largely crystalline hafnia", "design": {"dopant": "Po", "codopant": "In", "share": 25}, "added_cations_1e14_per_cm2": {"In": 1.81, "Po": 5.44}, "method": "Learned potentials made this structure. NEP89 quenched the two films, and PET-MAD relaxed them, and then, with every mass set to 25 u, melted the middle of the stack at 5000 K, held it at 3200 K for 4.5 ps, cooled it to 1400 K in 9 ps and then to 100 K, and relaxed it. r²SCAN at 500 eV (PAW, Γ point, dipole correction) then relaxed it for up to 12 steps, towards 0.12 eV/Å. Atoms tagged 0 stayed where the potentials put them, and those tagged 2 moved as one body. The undoped stacks' and crystalline oxides' values were calculated beforehand in the DFT code, with the same PAW files. A threshold shift is the vacuum step of a blank, which is the same stack with a layer of HfO₂, less this stack's.", "check_against_measurements": "This method missed its check: for six elements, differences between mean shifts were 0.32 V off, where 0.25 was allowed and predicting no change gives 0.44. That supports a large change's direction, and not its size. The other quantities are unchecked. No measured shift was compared for In. No measured shift was compared for Po.", "limits": "There is no silicon channel, gate metal or fixed charge, and the layer was put at the interface by hand. The potentials have no explicit long-range electrostatics. PET-MAD's energies favour large dipoles more than r²SCAN's do, so it probably exaggerates differences between layers. The slab's free faces can set its gap. The melt's height is fixed by an assumed volume for each oxide, which the added thickness mostly repeats.", "note": "This is one small glass. Its step scatters from glass to glass by 0.6 to 1.2 V, depending on the layer, so only the mean of many is a prediction. A state's shares are as the DFT code divides it among the atoms, and another division would give other shares.", "zero_of_the_shifts": "The blank only adds HfO₂ to HfO₂, which should shift nothing, yet its vacuum step lies 0.26 ± 0.05 V from that of the stack with no layer, for an unknown cause. So the zero of these shifts is unsure by about that much, and those from the blank were mostly more negative than the measured ones.", "threshold_shift_of_all_cells_V": {"mean": -0.716, "standard_error": 0.068, "cells": 125, "mean_from_the_stack_with_no_layer": -0.455}, "r2SCAN": {"vacuum_step_hafnia_less_silica_eV": -0.239, "slab_gap_eV": 3.37, "highest_filled_state_shares": {"O": 0.94, "Si": 0.0, "Hf": 0.04, "Po": 0.01, "In": 0.0}, "lowest_empty_state_shares": {"O": 0.5, "Si": 0.03, "Hf": 0.04, "Po": 0.4, "In": 0.02}, "threshold_shift_V": -0.787, "largest_force_left_eV_per_angstrom": 1.573, "dopants": {"In": {"effective_coordination_number": 4.73, "oxygen_bond_angstrom": 2.136, "share_of_its_oxygens_on_Si": 0.0, "share_of_its_oxygens_on_Hf": 0.5}, "Po": {"effective_coordination_number": 3.35, "oxygen_bond_angstrom": 2.04, "share_of_its_oxygens_on_Si": 0.16, "share_of_its_oxygens_on_Hf": 0.47}}, "Si_O_Si_bridges": 46, "oxygens_on_one_Si": 4, "O_O_bonds": 0}, "structure_from_the_learned_potentials": {"cell_angstrom": [10.5, 10.5, 30.0], "elements": "O Si O Si O O O O O O Si O Si O O O O Si O Si O O O Si O O Si O O O O Si Si Si O O Si O Si O O O O O O O Si Si Si O Si O Si Si O Si O O O O Si O Si Si O O O O O O Si O O Hf O O O O O O O Hf O O Hf O O Hf Hf Hf Hf O O O O O Hf O O O O O Hf O Hf Hf Hf O Hf O Hf Hf O O O Hf O Hf Hf O O O O Hf O O O O O O Hf O O Hf O O Hf O O Hf Hf O O O O O O O O O O Po In O O Po In O Po Po O Po Po O O O O", "tags": "10001100010110110101101110011001111100011100111000100111100001000000010011211212221112221112221121211221212112211211211221221222211222112112221111111111111111111111111", "positions_angstrom": [[1.598, 3.956, 9.681], [8.499, 0.38, 6.659], [6.005, 5.307, 8.251], [9.253, 5.872, 7.194], [6.608, 2.136, 12.603], [6.866, 3.394, 10.269], [2.183, 1.842, 8.44], [8.112, 10.235, 8.102], [0.698, 2.908, 6.519], [6.187, 8.936, 9.442], [9.8, 2.844, 7.366], [9.387, 5.354, 10.728], [1.049, 2.378, 9.469], [5.594, 0.103, 7.633], [1.47, 1.788, 13.561], [8.539, 1.022, 11.356], [1.512, 9.627, 8.108], [6.36, 8.235, 10.869], [10.091, 1.973, 8.703], [8.979, 6.781, 10.064], [4.348, 4.176, 9.912], [7.318, 10.379, 5.647], [6.406, 0.942, 9.999], [2.9, 4.402, 10.593], [7.269, 9.214, 11.766], [7.854, 5.862, 6.362], [1.434, 7.113, 6.345], [10.298, 6.606, 12.847], [2.922, 8.482, 10.01], [1.994, 0.681, 6.079], [9.397, 4.352, 7.733], [0.232, 7.993, 12.085], [8.484, 10.157, 12.313], [1.394, 2.716, 12.266], [10.492, 1.074, 16.328], [5.529, 4.582, 14.271], [5.011, 2.874, 6.444], [5.503, 6.865, 6.144], [4.252, 7.87, 6.152], [7.408, 6.971, 10.611], [1.9, 8.08, 12.223], [2.82, 3.455, 11.912], [9.069, 6.907, 8.457], [4.816, 9.271, 5.436], [10.116, 7.837, 10.574], [2.877, 5.979, 11.014], [6.637, 1.154, 13.997], [2.5, 8.381, 8.5], [2.096, 2.129, 6.835], [8.59, 2.023, 6.637], [3.186, 7.542, 11.274], [5.71, 4.23, 5.863], [5.738, 3.947, 9.127], [9.785, 5.132, 12.309], [3.031, 6.285, 15.207], [7.144, 1.914, 11.066], [0.352, 3.952, 12.401], [1.685, 7.072, 7.964], [0.053, 6.23, 6.226], [9.991, 10.393, 6.353], [1.025, 9.971, 6.578], [6.871, 7.047, 13.768], [6.66, 10.376, 8.814], [6.28, 5.552, 6.65], [3.852, 8.416, 7.618], [5.303, 1.534, 5.562], [3.381, 3.003, 6.41], [5.571, 2.79, 7.989], [1.128, 8.597, 5.75], [7.905, 0.112, 13.746], [5.718, 0.02, 6.009], [2.946, 6.941, 5.659], [7.099, 0.684, 18.492], [8.35, 1.227, 16.932], [6.438, 9.271, 22.744], [1.527, 8.903, 15.965], [4.754, 8.068, 20.765], [6.436, 4.024, 22.746], [1.121, 0.122, 20.978], [8.189, 3.698, 24.557], [8.188, 8.95, 24.557], [4.686, 5.139, 23.039], [7.92, 5.725, 16.2], [1.337, 7.815, 20.488], [9.942, 1.253, 20.495], [9.937, 9.272, 22.741], [1.195, 1.256, 24.504], [8.187, 10.387, 23.031], [1.449, 4.202, 19.282], [2.766, 1.159, 20.236], [9.636, 4.714, 16.661], [9.94, 1.298, 22.55], [4.689, 1.256, 24.503], [2.934, 4.026, 22.746], [7.094, 1.722, 15.44], [6.487, 5.594, 18.974], [4.688, 10.386, 23.032], [4.701, 0.564, 20.711], [1.185, 3.696, 24.564], [6.107, 3.093, 19.577], [3.23, 3.03, 19.483], [6.437, 6.549, 22.554], [2.937, 7.802, 24.136], [9.811, 5.248, 18.863], [2.936, 2.549, 24.131], [4.669, 4.438, 19.025], [9.938, 2.552, 24.132], [2.886, 5.608, 19.016], [8.35, 9.303, 18.995], [1.183, 8.949, 24.558], [1.187, 5.137, 23.039], [10.111, 6.838, 20.319], [4.863, 7.74, 11.515], [2.94, 1.302, 22.544], [8.164, 10.495, 20.841], [3.134, 7.026, 20.493], [4.683, 3.696, 24.56], [6.428, 6.978, 20.47], [6.554, 1.327, 20.349], [9.94, 4.021, 22.745], [8.18, 1.259, 24.501], [1.029, 5.278, 20.927], [1.193, 6.509, 24.508], [1.186, 10.388, 23.031], [1.025, 4.045, 17.322], [2.942, 6.552, 22.552], [2.936, 9.277, 22.749], [9.937, 6.548, 22.554], [8.189, 6.508, 24.51], [6.528, 8.415, 18.887], [7.941, 4.197, 19.393], [6.435, 1.299, 22.545], [4.688, 8.946, 24.557], [6.438, 7.8, 24.136], [4.669, 4.455, 17.127], [8.181, 5.387, 20.975], [9.938, 7.804, 24.133], [4.708, 5.474, 20.905], [10.071, 8.278, 18.609], [6.435, 2.551, 24.129], [8.189, 5.138, 23.037], [4.687, 6.506, 24.514], [2.515, 0.128, 18.627], [6.177, 7.581, 16.424], [8.385, 2.57, 20.512], [10.432, 6.479, 15.971], [8.528, 3.161, 17.637], [0.903, 2.473, 20.063], [3.765, 7.779, 18.098], [8.334, 7.862, 20.498], [9.692, 0.455, 18.65], [5.07, 9.122, 17.483], [0.835, 9.96, 17.662], [2.957, 0.884, 15.911], [4.293, 8.78, 15.48], [3.294, 10.135, 14.457], [5.023, 5.884, 15.802], [1.015, 1.78, 10.965], [8.079, 7.625, 15.529], [6.552, 5.317, 12.778], [8.467, 4.657, 13.13], [1.851, 6.992, 16.645], [1.303, 2.494, 15.637], [8.241, 9.548, 16.833], [5.18, 0.469, 13.959], [9.897, 9.334, 12.572], [10.067, 3.497, 15.167]]}, "structure_after_r2SCAN": {"cell_angstrom": [10.5, 10.5, 30.0], "elements": "O Si O Si O O O O O O Si O Si O O O O Si O Si O O O Si O O Si O O O O Si Si Si O O Si O Si O O O O O O O Si Si Si O Si O Si Si O Si O O O O Si O Si Si O O O O O O Si O O Hf O O O O O O O Hf O O Hf O O Hf Hf Hf Hf O O O O O Hf O O O O O Hf O Hf Hf Hf O Hf O Hf Hf O O O Hf O Hf Hf O O O O Hf O O O O O O Hf O O Hf O O Hf O O Hf Hf O O O O O O O O O O Po In O O Po In O Po Po O Po Po O O O O", "tags": "10001100010110110101101110011001111100011100111000100111100001000000010011211212221112221112221121211221212112211211211221221222211222112112221111111111111111111111111", "positions_angstrom": [[1.615, 3.982, 9.643], [8.499, 0.38, 6.659], [6.005, 5.307, 8.251], [9.253, 5.872, 7.194], [6.682, 2.273, 12.556], [6.899, 3.418, 10.211], [2.183, 1.842, 8.44], [8.112, 10.235, 8.102], [0.698, 2.908, 6.519], [6.201, 8.965, 9.482], [9.8, 2.844, 7.366], [9.395, 5.398, 10.706], [1.055, 2.4, 9.467], [5.594, 0.103, 7.633], [1.462, 1.95, 13.614], [8.545, 1.04, 11.313], [1.512, 9.627, 8.108], [6.354, 8.266, 10.92], [10.091, 1.973, 8.703], [8.974, 6.825, 10.07], [4.356, 4.19, 9.918], [7.318, 10.379, 5.647], [6.42, 0.968, 9.982], [2.898, 4.449, 10.575], [7.236, 9.25, 11.855], [7.854, 5.862, 6.362], [1.434, 7.113, 6.345], [10.273, 6.66, 12.826], [2.918, 8.497, 10.003], [1.994, 0.681, 6.079], [9.397, 4.352, 7.733], [0.216, 8.044, 12.083], [8.472, 10.222, 12.319], [1.378, 2.786, 12.268], [10.682, 1.686, 16.385], [5.635, 4.538, 14.428], [5.011, 2.874, 6.444], [5.503, 6.865, 6.144], [4.252, 7.87, 6.152], [7.42, 7.029, 10.638], [1.874, 8.126, 12.204], [2.804, 3.532, 11.908], [9.069, 6.907, 8.457], [4.816, 9.271, 5.436], [10.099, 7.902, 10.566], [2.888, 6.025, 10.988], [6.773, 1.436, 14.046], [2.5, 8.381, 8.5], [2.096, 2.129, 6.835], [8.59, 2.023, 6.637], [3.174, 7.589, 11.295], [5.71, 4.23, 5.863], [5.738, 3.947, 9.127], [9.739, 5.192, 12.306], [3.464, 7.255, 14.921], [7.172, 1.96, 11.025], [0.317, 4.011, 12.373], [1.685, 7.072, 7.964], [0.053, 6.23, 6.226], [9.991, 10.393, 6.353], [1.025, 9.971, 6.578], [6.542, 6.95, 13.87], [6.66, 10.376, 8.814], [6.28, 5.552, 6.65], [3.852, 8.416, 7.618], [5.303, 1.534, 5.562], [3.381, 3.003, 6.41], [5.571, 2.79, 7.989], [1.128, 8.597, 5.75], [7.931, 0.266, 13.741], [5.718, 0.02, 6.009], [2.946, 6.941, 5.659], [7.299, 1.263, 18.491], [8.603, 1.905, 16.962], [6.613, 9.896, 22.744], [1.682, 9.492, 16.074], [4.912, 8.746, 20.818], [6.61, 4.65, 22.746], [1.299, 0.798, 20.98], [8.363, 4.324, 24.557], [8.362, 9.575, 24.558], [4.86, 5.764, 23.039], [8.388, 6.617, 16.34], [1.46, 8.414, 20.607], [10.118, 1.885, 20.493], [10.111, 9.898, 22.741], [1.369, 1.881, 24.504], [8.361, 11.012, 23.031], [1.578, 4.813, 19.246], [2.922, 1.883, 20.319], [9.951, 5.429, 16.638], [10.114, 1.923, 22.55], [4.863, 1.881, 24.504], [3.109, 4.651, 22.746], [7.402, 2.098, 15.374], [6.668, 6.24, 18.958], [4.863, 11.011, 23.032], [4.891, 1.219, 20.583], [1.36, 4.321, 24.564], [6.289, 3.73, 19.453], [3.405, 3.676, 19.487], [6.612, 7.174, 22.555], [3.111, 8.427, 24.136], [10.059, 5.841, 18.818], [3.111, 3.174, 24.131], [4.833, 5.122, 18.968], [10.112, 3.177, 24.132], [2.995, 6.203, 19.046], [8.472, 9.877, 19.023], [1.357, 9.574, 24.558], [1.362, 5.762, 23.039], [10.268, 7.428, 20.365], [4.845, 7.799, 11.515], [3.114, 1.928, 22.544], [8.349, 11.141, 20.832], [3.27, 7.659, 20.505], [4.857, 4.322, 24.56], [6.579, 7.607, 20.48], [6.778, 2.024, 20.336], [10.115, 4.646, 22.745], [8.354, 1.884, 24.502], [1.141, 5.825, 20.931], [1.368, 7.134, 24.508], [1.36, 11.014, 23.031], [1.295, 4.524, 17.263], [3.116, 7.177, 22.552], [3.11, 9.902, 22.749], [10.111, 7.173, 22.554], [8.363, 7.133, 24.51], [6.654, 9.025, 18.886], [8.118, 4.856, 19.343], [6.61, 1.924, 22.546], [4.863, 9.571, 24.558], [6.612, 8.425, 24.136], [4.724, 5.359, 17.08], [8.385, 6.001, 20.945], [10.112, 8.43, 24.134], [4.889, 6.13, 20.863], [10.232, 8.855, 18.669], [6.61, 3.176, 24.129], [8.364, 5.763, 23.037], [4.862, 7.131, 24.514], [2.783, 0.65, 18.726], [6.274, 8.245, 16.29], [8.564, 3.223, 20.479], [11.055, 6.9, 15.836], [8.737, 3.799, 17.613], [1.065, 3.018, 19.858], [3.718, 8.511, 18.508], [8.486, 8.486, 20.54], [9.848, 1.016, 18.669], [4.83, 10.1, 18.298], [0.988, 10.447, 17.832], [3.062, 1.711, 16.013], [4.346, 9.765, 16.317], [3.405, 10.688, 14.866], [5.397, 6.473, 15.518], [1.024, 1.829, 10.97], [8.066, 8.443, 15.558], [6.436, 5.25, 12.838], [8.406, 4.764, 13.096], [2.337, 7.55, 16.539], [1.369, 3.104, 15.554], [8.524, 10.05, 16.836], [5.308, 0.801, 14.182], [9.868, 9.38, 12.584], [10.095, 4.101, 15.182]]}, "run_times": ["melt and quench of 2 cells with the learned potential PET-MAD, 64 runs (167 atoms): 2,156 to 4,934 s each on 4 vCPUs (AMD EPYC, Intel Xeon).", "r²SCAN relaxation, 125 runs (167 atoms): 555 to 2,486 s each on 16 vCPUs (AMD EPYC, Intel Xeon).", "HSE06 single point, 4 runs (167 atoms): 668 to 1,699 s each on 16 vCPUs (AMD EPYC, Intel Xeon)."]}